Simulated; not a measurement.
{"material": "amorphous SiO₂/largely crystalline HfO₂ with an oxide layer of 75% Ga and 25% Sm", "family": "dipole layers between amorphous silica and largely crystalline hafnia", "design": {"dopant": "Ga", "codopant": "Sm", "share": 25}, "added_cations_1e14_per_cm2": {"Ga": 5.44, "Sm": 1.81}, "method": "Learned potentials made this structure. NEP89 quenched the two films, and PET-MAD relaxed them, and then, with every mass set to 25 u, melted the middle of the stack at 5000 K, held it at 3200 K for 4.5 ps, cooled it to 1400 K in 9 ps and then to 100 K, and relaxed it. r²SCAN in our DFT code at 500 eV (PAW, Γ point, dipole correction) then relaxed it for up to 12 steps, towards 0.12 eV/Å. Atoms tagged 0 stayed where the potentials put them, and those tagged 2 moved as one body. The undoped stacks' and crystalline oxides' values were calculated beforehand in our DFT code, with the same PAW files. A threshold shift is the vacuum step of a blank, which is the same stack with a layer of HfO₂, less this stack's. The learned potential is poor for open 4f shells, so it melted Y in place of Sm, and only the DFT relaxation tells the two apart. There Sm is trivalent, with its 4f electrons held in the core, so their levels are left out of the gap.", "check_against_measurements": "This method missed its check: for six elements, differences between mean shifts were 0.32 V off, where 0.25 was allowed and predicting no change gives 0.44. That supports a large change's direction, and not its size. The other quantities are unchecked. No measured shift was compared for Ga. No measured shift was compared for Sm.", "limits": "There is no silicon channel, gate metal or fixed charge, and the layer was put at the interface by hand. The potentials have no explicit long-range electrostatics. PET-MAD's energies favour large dipoles more than r²SCAN's do, so it probably exaggerates differences between layers. The slab's free faces can set its gap. The melt's height is fixed by an assumed volume for each oxide, which the added thickness mostly repeats.", "note": "This is one small glass. Its step scatters from glass to glass by 0.6 to 1.2 V, depending on the layer, so only the mean of many is a prediction. A state's shares are as our DFT code divides it among the atoms, and another division would give other shares.", "caution": "Some of these results are doubtful; see the notes after them.", "zero_of_the_shifts": "The blank only adds HfO₂ to HfO₂, which should shift nothing, yet its vacuum step lies 0.26 ± 0.05 V from that of the stack with no layer, for an unknown cause. So the zero of these shifts is unsure by about that much, and those from the blank were mostly more negative than the measured ones. This layer's mean shift is negative from the blank and positive from the stack with no layer, so the calculation doesn't show which way it moves a threshold.", "threshold_shift_of_all_cells_V": {"mean": -0.118, "standard_error": 0.086, "cells": 127, "mean_from_the_stack_with_no_layer": 0.145}, "r2SCAN": {"vacuum_step_hafnia_less_silica_eV": -2.569, "slab_gap_eV": 3.609, "highest_filled_state_shares": {"O": 0.95, "Si": 0.03, "Hf": 0.0, "Ga": 0.02, "Sm": 0.01}, "lowest_empty_state_shares": {"O": 0.4, "Si": 0.0, "Hf": 0.6, "Ga": 0.0, "Sm": 0.0}, "threshold_shift_V": 1.398, "largest_force_left_eV_per_angstrom": 0.069, "dopants": {"Ga": {"effective_coordination_number": 3.96, "oxygen_bond_angstrom": 1.839, "share_of_its_oxygens_on_Si": 0.3, "share_of_its_oxygens_on_Hf": 0.6}, "Sm": {"effective_coordination_number": 5.37, "oxygen_bond_angstrom": 2.311, "share_of_its_oxygens_on_Si": 0.33, "share_of_its_oxygens_on_Hf": 0.58}}, "Si_O_Si_bridges": 44, "oxygens_on_one_Si": 8, "O_O_bonds": 0}, "structure_from_the_learned_potentials": {"cell_angstrom": [10.5, 10.5, 29.0], "elements": "O O O O O Si Si O O O O O O O Si O O Si O O O Si Si Si Si O O Si O O O Si O Si O O O O O O O Si O O O Si O Si O O Si Si O O Si O Si O O Si Si O O O Si O Si O O Si O Si Hf Hf Hf Hf Hf O O O O Hf O O Hf O Hf Hf Hf O O O O Hf O Hf O O O O O O O O O O O O O O O Hf Hf O Hf O Hf O O O Hf O Hf O O O O Hf O Hf O Hf Hf Hf O O O O O O O O O Hf O O O Ga Ga Sm O O O Ga Ga O O Ga O O O O Sm Ga", "tags": "11101111001111100001111010001011000001101101100001000001001011000110000121212121212221212211122211122221221121121221221211112211111121221221221111111111111111111111", "positions_angstrom": [[0.453, 6.042, 15.38], [2.238, 8.733, 11.046], [2.101, 4.59, 10.191], [6.349, 4.383, 5.865], [7.105, 8.901, 9.458], [4.945, 8.198, 13.341], [1.774, 3.749, 11.55], [5.507, 7.838, 11.849], [3.03, 7.819, 6.218], [0.044, 4.913, 8.596], [10.193, 0.333, 10.017], [8.042, 3.843, 12.105], [8.284, 9.887, 11.616], [5.916, 5.214, 11.606], [1.676, 9.045, 12.622], [4.617, 9.996, 6.386], [5.6, 1.878, 5.872], [1.66, 4.864, 8.652], [2.139, 3.711, 7.62], [2.725, 4.217, 12.788], [7.856, 7.159, 11.379], [6.502, 3.692, 11.601], [2.475, 9.261, 9.495], [7.954, 4.515, 6.13], [6.326, 6.669, 11.075], [3.749, 8.804, 8.567], [10.024, 2.492, 7.551], [2.183, 3.877, 5.999], [6.508, 2.955, 10.134], [4.959, 3.397, 7.945], [2.346, 10.12, 13.613], [9.395, 3.173, 11.564], [3.728, 3.622, 5.569], [8.817, 10.15, 6.266], [9.662, 0.844, 5.534], [1.021, 2.878, 5.404], [1.15, 9.013, 8.564], [9.942, 2.956, 16.176], [6.199, 6.557, 9.448], [2.187, 6.271, 8.057], [0.222, 4.026, 11.986], [3.156, 1.334, 10.661], [5.723, 0.973, 8.344], [9.592, 8.322, 9.926], [2.568, 0.372, 9.534], [6.803, 7.678, 8.417], [1.872, 5.429, 5.59], [10.202, 9.527, 9.048], [5.679, 7.827, 7.248], [4.127, 0.544, 11.632], [5.149, 3.364, 6.317], [10.038, 2.383, 5.924], [9.385, 9.998, 7.767], [8.171, 4.303, 7.745], [5.798, 0.552, 6.762], [4.019, 2.468, 9.956], [9.48, 3.697, 8.493], [8.848, 3.365, 5.384], [9.499, 1.683, 12.176], [4.233, 8.568, 7.053], [8.177, 8.582, 10.669], [9.273, 3.112, 9.958], [7.244, 10.468, 6.383], [8.555, 5.945, 5.613], [9.135, 7.288, 6.332], [1.942, 2.151, 11.383], [5.376, 2.389, 9.113], [8.223, 7.359, 7.691], [0.26, 7.228, 6.51], [1.817, 6.752, 6.546], [8.934, 8.699, 5.531], [9.708, 0.21, 11.566], [0.935, 1.281, 23.18], [2.517, 6.554, 17.973], [3.53, 3.032, 22.095], [10.346, 8.246, 19.429], [8.778, 6.532, 22.072], [4.098, 0.727, 17.686], [2.413, 4.78, 21.8], [9.175, 1.132, 17.816], [7.658, 4.782, 21.787], [5.063, 4.862, 19.445], [4.9, 3.036, 23.569], [7.343, 10.026, 23.605], [6.195, 1.28, 23.191], [9.038, 10.05, 19.944], [3.531, 6.533, 22.093], [8.047, 2.982, 17.626], [8.776, 10.031, 22.071], [2.087, 3.029, 23.616], [9.093, 3.012, 19.761], [6.878, 9.762, 16.474], [3.704, 8.348, 18.049], [6.195, 4.781, 23.189], [10.145, 3.031, 23.547], [0.939, 4.779, 23.182], [1.36, 4.834, 17.776], [6.494, 6.78, 16.809], [4.073, 1.835, 14.58], [4.94, 1.288, 21.61], [4.94, 8.282, 21.608], [7.344, 6.532, 23.603], [2.086, 6.532, 23.609], [1.056, 9.956, 19.681], [7.659, 8.281, 21.784], [10.187, 1.285, 21.59], [1.042, 6.605, 19.544], [1.134, 3.009, 19.806], [10.188, 8.285, 21.592], [9.215, 4.899, 17.746], [3.701, 10.075, 19.969], [6.196, 8.279, 23.187], [7.774, 6.304, 18.339], [7.343, 3.033, 23.605], [0.939, 8.282, 23.18], [3.701, 6.482, 19.945], [3.528, 10.035, 22.092], [4.899, 10.035, 23.564], [5.23, 9.723, 13.915], [2.084, 10.032, 23.613], [2.435, 9.985, 18.215], [9.048, 6.47, 19.957], [5.016, 1.157, 19.43], [6.234, 9.761, 19.444], [10.146, 6.533, 23.546], [4.899, 6.533, 23.568], [1.281, 1.092, 17.711], [4.956, 8.223, 19.576], [6.964, 2.691, 16.079], [0.057, 8.2, 15.386], [4.249, 5.375, 17.719], [0.106, 4.677, 19.502], [8.776, 3.032, 22.072], [0.053, 1.394, 19.51], [2.412, 1.284, 21.797], [10.187, 4.78, 21.594], [4.272, 4.901, 14.785], [2.414, 8.285, 21.799], [4.938, 4.786, 21.609], [6.822, 4.404, 18.553], [10.143, 10.037, 23.546], [7.659, 1.281, 21.794], [5.713, 7.335, 14.529], [7.821, 10.113, 18.28], [5.61, 2.895, 12.651], [10.442, 10.159, 15.539], [3.059, 6.848, 16.028], [0.018, 1.214, 16.36], [4.847, 6.145, 16.0], [5.596, 1.065, 16.003], [1.086, 8.347, 17.542], [0.263, 9.83, 12.333], [0.978, 7.867, 13.6], [7.036, 8.133, 15.579], [0.115, 4.643, 16.42], [8.72, 7.851, 15.084], [6.264, 6.693, 19.604], [3.914, 0.426, 13.394], [8.728, 8.215, 18.064], [6.705, 1.501, 18.393], [3.413, 7.752, 13.24], [4.298, 3.013, 19.816], [2.36, 6.096, 14.099], [4.282, 3.47, 13.707]]}, "structure_after_r2SCAN": {"cell_angstrom": [10.5, 10.5, 29.0], "elements": "O O O O O Si Si O O O O O O O Si O O Si O O O Si Si Si Si O O Si O O O Si O Si O O O O O O O Si O O O Si O Si O O Si Si O O Si O Si O O Si Si O O O Si O Si O O Si O Si Hf Hf Hf Hf Hf O O O O Hf O O Hf O Hf Hf Hf O O O O Hf O Hf O O O O O O O O O O O O O O O Hf Hf O Hf O Hf O O O Hf O Hf O O O O Hf O Hf O Hf Hf Hf O O O O O O O O O Hf O O O Ga Ga Sm O O O Ga Ga O O Ga O O O O Sm Ga", "tags": "11101111001111100001111010001011000001101101100001000001001011000110000121212121212221212211122211122221221121121221221211112211111121221221221111111111111111111111", "positions_angstrom": [[0.438, 5.647, 15.331], [2.176, 8.727, 11.04], [2.129, 4.565, 10.172], [6.349, 4.383, 5.865], [7.069, 8.904, 9.456], [4.881, 8.009, 13.33], [1.815, 3.627, 11.456], [5.445, 7.754, 11.826], [3.03, 7.819, 6.218], [0.044, 4.913, 8.596], [10.218, 0.316, 10.039], [8.122, 3.885, 12.077], [8.234, 9.917, 11.587], [5.948, 5.16, 11.6], [1.543, 8.92, 12.604], [4.617, 9.996, 6.386], [5.6, 1.878, 5.872], [1.66, 4.864, 8.652], [2.139, 3.711, 7.62], [2.865, 3.949, 12.645], [7.822, 7.182, 11.391], [6.59, 3.663, 11.568], [2.471, 9.244, 9.481], [7.954, 4.515, 6.13], [6.321, 6.625, 11.059], [3.749, 8.804, 8.567], [10.024, 2.492, 7.551], [2.183, 3.877, 5.999], [6.581, 2.974, 10.079], [4.959, 3.397, 7.945], [2.251, 9.904, 13.672], [9.454, 3.162, 11.563], [3.728, 3.622, 5.569], [8.817, 10.15, 6.266], [9.662, 0.844, 5.534], [1.021, 2.878, 5.404], [1.15, 9.013, 8.564], [9.971, 2.498, 16.139], [6.221, 6.532, 9.435], [2.187, 6.271, 8.057], [0.31, 3.975, 12.005], [3.164, 1.279, 10.594], [5.723, 0.973, 8.344], [9.566, 8.335, 9.93], [2.613, 0.348, 9.438], [6.803, 7.678, 8.417], [1.872, 5.429, 5.59], [10.202, 9.527, 9.048], [5.679, 7.827, 7.248], [4.043, 0.449, 11.617], [5.149, 3.364, 6.317], [10.038, 2.383, 5.924], [9.385, 9.998, 7.767], [8.171, 4.303, 7.745], [5.798, 0.552, 6.762], [4.093, 2.434, 10.015], [9.48, 3.697, 8.493], [8.848, 3.365, 5.384], [9.515, 1.673, 12.189], [4.233, 8.568, 7.053], [8.143, 8.594, 10.659], [9.342, 3.09, 9.961], [7.244, 10.468, 6.383], [8.555, 5.945, 5.613], [9.135, 7.288, 6.332], [1.863, 2.042, 11.213], [5.413, 2.396, 9.106], [8.223, 7.359, 7.691], [0.26, 7.228, 6.51], [1.817, 6.752, 6.546], [8.934, 8.699, 5.531], [9.68, 0.196, 11.566], [0.944, 0.756, 23.098], [2.504, 6.061, 17.911], [3.538, 2.507, 22.013], [10.347, 7.752, 19.342], [8.786, 6.006, 21.99], [4.083, 0.218, 17.619], [2.422, 4.255, 21.718], [9.19, 0.653, 17.756], [7.667, 4.257, 21.705], [5.059, 4.352, 19.343], [4.909, 2.511, 23.487], [7.351, 9.501, 23.523], [6.203, 0.755, 23.109], [9.042, 9.537, 19.863], [3.539, 6.008, 22.01], [8.067, 2.508, 17.55], [8.784, 9.506, 21.989], [2.095, 2.504, 23.534], [9.096, 2.517, 19.691], [6.909, 9.292, 16.415], [3.711, 7.846, 17.988], [6.204, 4.256, 23.107], [10.153, 2.506, 23.465], [0.948, 4.254, 23.1], [1.348, 4.359, 17.686], [6.472, 6.342, 16.74], [4.05, 1.631, 14.483], [4.948, 0.763, 21.528], [4.949, 7.757, 21.526], [7.352, 6.006, 23.521], [2.094, 6.007, 23.527], [1.066, 9.457, 19.629], [7.668, 7.756, 21.702], [10.196, 0.76, 21.508], [1.039, 6.105, 19.488], [1.126, 2.518, 19.713], [10.196, 7.76, 21.51], [9.21, 4.432, 17.652], [3.706, 9.556, 19.898], [6.205, 7.754, 23.105], [7.762, 5.821, 18.258], [7.352, 2.508, 23.523], [0.947, 7.757, 23.098], [3.701, 5.97, 19.866], [3.537, 9.51, 22.01], [4.908, 9.51, 23.482], [5.126, 9.534, 13.926], [2.093, 9.507, 23.531], [2.435, 9.475, 18.148], [9.044, 5.947, 19.872], [5.022, 0.639, 19.333], [6.234, 9.256, 19.347], [10.154, 6.008, 23.464], [4.908, 6.008, 23.486], [1.294, 0.59, 17.649], [4.963, 7.717, 19.5], [7.042, 2.248, 15.98], [-0.006, 7.764, 15.316], [4.232, 4.878, 17.63], [0.094, 4.186, 19.416], [8.785, 2.507, 21.99], [0.066, 0.888, 19.432], [2.42, 0.759, 21.715], [10.196, 4.255, 21.512], [4.316, 4.615, 14.675], [2.423, 7.76, 21.717], [4.946, 4.261, 21.527], [6.819, 3.92, 18.463], [10.152, 9.512, 23.464], [7.667, 0.756, 21.712], [5.638, 7.098, 14.478], [7.824, 9.641, 18.2], [5.79, 2.757, 12.605], [10.367, 9.697, 15.529], [3.028, 6.444, 15.987], [0.032, 0.764, 16.304], [4.818, 5.773, 15.951], [5.586, 0.629, 15.847], [1.074, 7.861, 17.502], [0.163, 9.759, 12.375], [0.882, 7.65, 13.496], [7.031, 7.688, 15.517], [0.108, 4.202, 16.322], [8.683, 7.358, 14.989], [6.263, 6.183, 19.527], [3.791, 0.212, 13.345], [8.728, 7.719, 17.985], [6.713, 1.02, 18.315], [3.359, 7.564, 13.219], [4.315, 2.498, 19.737], [2.327, 5.786, 13.949], [4.378, 3.209, 13.585]]}, "notes_on_the_results": {"known_limit": "Where our DFT code holds a lanthanide's 4f shell in the core, it uses pslibrary's PAW files with an added f projector. That projector was set by agreement with VASP, so a repeat in VASP isn't wholly independent. "}, "run_times": ["melt and quench of 2 cells with the learned potential PET-MAD, 64 runs (164 atoms): 2,119 to 5,181 s each on 4 vCPUs (AMD EPYC, Intel Xeon).", "r²SCAN relaxation in our DFT code, 128 runs (164 atoms): 123 to 855 s each on 16 vCPUs (AMD EPYC, Intel Xeon).", "HSE06 single point in our DFT code, 4 runs (164 atoms): 440 to 937 s each on 16 vCPUs (AMD EPYC, Intel Xeon)."]}